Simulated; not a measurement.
{"formula": "Rb2Se", "space_group": "Fm-3m", "property": "effective masses", "method": {"name": "r²SCAN+rVV10 without spin–orbit coupling or phonons, as the bare bands' conductivity masses, averaged over each edge's carriers at 300 K", "program": "The DFT code and BoltzTraP2 26.3.1", "known_error": "We have no test on bands as narrow as its holes', whose masses depend strongly on the functional, and whose real carriers often hop as small polarons, while in our tests the electrons' masses of 12 semiconductors were 8% off HSE06's."}, "notes": ["The distance to the next band is the least at one k-point, among the states within 0.1 eV of the edge.", "Spin–orbit coupling splits a degenerate valence top, and in our tests on nine cubic crystals made the holes' density-of-states mass 1.8 times lighter.", "The remaining notes are on the crystal's structure and ground state.", "The gap in r²SCAN+rVV10 is typically 20 to 30% too narrow, by our tests."], "values": {"electron_mass_mₑ": 0.33, "electron_density_of_states_mass_mₑ": 0.33, "effective_density_of_conduction_states_at_300_K_per_cm3": 4.7e+18, "conduction_bottom_at": "Γ", "distance_to_the_next_conduction_band_eV": 2.78, "hole_mass_mₑ": 5.2, "hole_density_of_states_mass_mₑ": 18, "effective_density_of_valence_states_at_300_K_per_cm3": 1.9e+21, "valence_top_at": "X", "distance_to_the_next_valence_band_eV": 0.0}, "structure": {"cell": {"a": 7.98}, "sites": [["Rb", "8c", 0.25, 0.25, 0.25], ["Se", "4a", 0, 0, 0]], "relaxed_in": "r²SCAN+rVV10", "starting_structure": "a measured one from the Crystallography Open Database"}, "ground_state": {"method": "r²SCAN+rVV10", "program": "dft", "energy_above_hull_meV_per_atom": 0, "magnetic_order": "none"}, "notes_on_the_results": {"notes": ["Two bands meet at the valence top."]}, "run_times": {"this_property": ["r²SCAN+rVV10 single point with band energies, 6 runs (3 atoms, 4×4×4 k-mesh): from 4 s (bands at 18 k-points) to 11 s (bands at 320 k-points) on 4 vCPUs (AMD EPYC), summing to 41 s.", "BoltzTraP2, band interpolation and Boltzmann transport (3 atoms, 4 bands, 232 irreducible k-points): 11 s on 4 vCPUs (Intel Xeon).", "Together these used 3.5 vCPU-minutes."]}}